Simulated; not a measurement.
{"formula": "Ca2YGaTe5", "space_group": "Cmc2_1", "property": "surface energy and band edges", "of": {"face": "(1 1 3)", "terminations": ["Ga, with Te at 0.41 Å beneath it as cut", "Te, with Ca at 0.93 Å beneath it as cut"]}, "method": {"name": "r²SCAN+rVV10 on a slab", "program": "dft"}, "notes": ["The cut breaks 7.1 Ca–Te (3.19 to 3.59 Å), 2.2 Y–Te (3.01 to 3.10 Å) and 1.1 Ga–Te (2.65 Å) bonds per nm², for the two new faces together.", "The slab's two sides differ, so its energy and stress are their means, and any pair of numbers is in the order of the terminations.", "The slab is bare and stoichiometric. A learned potential (PET-OMat) chose its cut.", "The values leave out spin–orbit coupling.", "The remaining notes are on the crystal's structure and ground state.", "Without spin–orbit coupling, a narrow gap in r²SCAN+rVV10 of a compound of Sb, Te, Hg or Tl can be too wide as well as too narrow.", "With spin–orbit coupling a gap in r²SCAN+rVV10 is usually too narrow, so it needn't be nearer the real one than the gap without."], "caution": "Some of these results are doubtful; see the notes after them.", "values": {"mean_surface_energy_J_per_m2": null, "ionisation_energy_eV": null, "electron_affinity_eV": null}, "structure": {"cell": {"a": 4.25, "b": 19.561, "c": 13.412}, "sites": [["Ca", "4a", 0, 0.1188, 0], ["Ca", "4a", 0, 0.1238, 0.3533], ["Y", "4a", 0, 0.2031, 0.6539], ["Ga", "4a", 0, 0.4416, 0.2454], ["Te", "4a", 0, 0.0417, 0.6297], ["Te", "4a", 0, 0.2933, 0.9949], ["Te", "4a", 0, 0.3151, 0.32], ["Te", "4a", 0, 0.3569, 0.6736], ["Te", "4a", 0, 0.4964, 0.9129]], "relaxed_in": "r²SCAN+rVV10", "starting_structure": "a calculated one from the Alexandria database", "slab": {"atoms": 108, "thickness_A": 18.3, "surface_cell": {"a": 10.01, "b": 18.51, "gamma": 81.6}}}, "ground_state": {"method": "r²SCAN+rVV10", "program": "dft", "energy_above_hull_meV_per_atom": 52, "magnetic_order": "none"}, "notes_on_the_results": {"notes": ["As cut, the slab has an electric field inside, from a polar cut or from charge that passes between its sides, and it wasn't relaxed. Another termination of this face needn't have one. Such a field tilts a slab's levels, and makes its energy depend on its thickness. So its figures are unreliable, and none is given as a value."], "on_the_method": {"known_error": "None applies, since it gives no value."}}, "run_times": {"this_property": ["The learned potential PET-OMat, first guess at the structure, which DFT may not use (18 atoms): 9 s on 4 vCPUs (AMD EPYC).", "The learned potential PET-OMat, screening and relaxations of candidate slabs, 5 runs (at most 128 atoms): from 45 s (1 face) to 6.9 min (15 faces) on 16 vCPUs, summing to 12 min.", "r²SCAN+rVV10 relaxation in a fixed cell, 6 runs (cell with vacuum): from 74 s (90 atoms, 2 k-points, 6 steps) to 17 min (144 atoms, 4 k-points, 9 steps) on 16 vCPUs, summing to 34 min.", "r²SCAN+rVV10 single point, 25 runs: from 19 s (18 atoms, 96 k-points) to 19 min (108 atoms, 18 k-points, cell with vacuum) on 16 vCPUs, summing to 1.7 h.", "r²SCAN+rVV10 single point, 3 runs (18 atoms): from 56 s (20 k-points) to 76 s (40 k-points) on 4 vCPUs (Intel Xeon), summing to 3.4 min.", "r²SCAN+rVV10 single point with band energies, 3 runs (cell with vacuum): from 7.7 min (54 atoms, 21 k-points, bands at 21 k-points) to 21 min (144 atoms, 6 k-points, bands at 9 k-points) on 16 vCPUs, summing to 40 min.", "r²SCAN+rVV10 single point with band energies, 2 runs (18 atoms, bands at 1 k-point): 49 s (20 k-points) and 72 s (40 k-points) on 4 vCPUs (Intel Xeon).", "HSE06 single point with band energies (18 atoms, 24 k-points, bands at 1 k-point): 35 s on 32 vCPUs (Intel Xeon).", "HSE06 single point, 2 runs (cell with vacuum): 5.0 min (36 atoms, 8 k-points) and 7.8 min (90 atoms, 2 k-points) on 16 vCPUs (Intel Xeon).", "Together these used 55 vCPU-hours.", "These runs were for 9 cuts of its faces together."]}}